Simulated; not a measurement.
{"material": "Fm-3m Co₂FeSi(100) on Pm-3m NdZn(100)", "family": "joints between two conductors", "design": {"substrate": "NdZn", "film": "Co2FeSi", "fit": 1}, "method": "Our DFT code. r²SCAN+rVV10 with PAW at 480 eV and a dipole correction, on two stoichiometric slabs that meet at one interface, in vacuum. Each slab is about 12 Å thick. The learned potential PET-MAD, with D3, thins the strained film, relaxes each slab's far face, and searches the placings of a few stored endings. It moves a magnetic metal, and some other magnets, only as a whole, and those thin as a usual metal does. For up to three pairs of endings, DFT then relaxes up to 6 Å on each side of the interface, with the rest of the film rigid, and the same atoms of each slab alone. The values are those of the pair with the highest work of separation less the cost of its two cuts, which is the potential's less what the bare slabs gain in DFT. The crystals were relaxed once beforehand in VASP's r²SCAN+rVV10, and PET-MAD ranked their faces.", "check_against_measurements": {"summary": "The works were compared with published values for 30 pairs. The 6 pairs of solid elements, whose values rest on estimated surface energies, were 0.27 J/m² off (root mean square), but the 24 of a metal on a carbide, nitride or boride, mostly measured as liquid drops and then raised by 28% (the median by which the solid metals' calculated surface energies exceed their liquids' measured surface tensions), were 1.3 J/m² too high on average, and their differences hardly beat predicting none (1.15 against 1.26 J/m²). The work functions of 41 faces, nearly all of elements, were 0.31 eV off, and 0.11 eV too low on average. Works between other compounds, and the distance, are unchecked. About a fifth of the library was added after this comparison: most of its magnets, ordered alloys and semimetals, every crystal of over 24 atoms, and those with Pr, Nd or a noble gas.", "properties": {"work of separation": {"bar": "missed, with an error in a change of 1.18 J/m², against a bar of 0.45 and 1.44 for predicting no change", "least_change_taken_as_resolved": "1.45 J/m²"}, "contact potential": {"bar": "missed, with an error in a change of 0.41 eV, against a bar of 0.30 and 0.82 for predicting no change", "least_change_taken_as_resolved": "0.45 eV"}}}, "no_result": "The electrons did not reach self-consistency.", "run_times": ["structure search with the learned potential PET-MAD and D3 (120 atoms): 154 s on 16 vCPUs (AMD EPYC).", "a step, with no result, 2 runs: 11,922 to 16,080 s each on 16 vCPUs (Intel Xeon).", "r²SCAN+rVV10 relaxation of a slab in our DFT code, 5 runs (40 to 120 atoms): 61 to 2,098 s each on 16 vCPUs (AMD EPYC, Intel Xeon).", "r²SCAN+rVV10 single point of a slab in our DFT code, 3 runs (40 to 80 atoms): 69 to 1,227 s each on 16 vCPUs (AMD EPYC, Intel Xeon).", "r²SCAN+rVV10 single point of a slab in our DFT code (40 atoms): 133 s on 16 vCPUs (AMD EPYC).", "r²SCAN+rVV10 single point of a slab in our DFT code (120 atoms): 890 s on 60 vCPUs (AMD EPYC).", "r²SCAN+rVV10 relaxation of a slab in our DFT code (120 atoms): 7,619 s on 16 vCPUs (Intel Xeon)."]}